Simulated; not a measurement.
{"formula": "KNi(SeO4)2", "space_group": "P-1", "property": "effective masses", "method": {"name": "r²SCAN+U without spin–orbit coupling or phonons, as the bare bands' conductivity masses, averaged over each edge's carriers at 300 K", "program": "The DFT code and BoltzTraP2 26.3.1"}, "notes": ["A carrier's mass is the harmonic mean over directions.", "The distance to the next band is the least at one k-point, among the states within 0.1 eV of the edge.", "The moments are held in their order, which a real crystal may have lost at 300 K. Another order, even of nearly the same energy, can halve or double a heavy mass.", "Values are capped at 50 mₑ. A heavier mass is only rough, and the interpolation's noise can make it far too light.", "These masses can depend strongly on the U, and with the same U two codes differed by a quarter in one of our tests. Real carriers in such a crystal may hop as small polarons, which are left out.", "The remaining notes are on the crystal's structure and ground state.", "In our tests on oxides, the gap in r²SCAN with a U missed measured ones by 0.5 eV on average, and was about as often too wide as too narrow.", "r²SCAN+U can choose the wrong magnetic order, or give one to a crystal that really has none."], "caution": "Some of these results are doubtful; see the notes after them.", "values": {"electron_mass_mₑ": 27, "electron_masses_by_direction_mₑ": {"at 7° from the normal to the bc plane": 14, "at 8° from b": 35, "at 7° from c": "over 50"}, "electron_density_of_states_mass_mₑ": 17, "effective_density_of_conduction_states_at_300_K_per_cm3": 1.8e+21, "distance_to_the_next_conduction_band_of_its_spin_eV": 1.83, "hole_mass_mₑ": 3.3, "hole_masses_by_direction_mₑ": {"at 8° from the normal to the ac plane": 1.6, "at 6° from a": 3.3, "normal to the ab plane": "over 50"}, "hole_density_of_states_mass_mₑ": 5.0, "effective_density_of_valence_states_at_300_K_per_cm3": 2.8e+20, "distance_to_the_next_valence_band_of_its_spin_eV": 0.1}, "structure": {"cell": {"a": 4.768, "b": 4.934, "c": 7.917, "alpha": 83.06, "beta": 85.69, "gamma": 67.72}, "sites": [["K", "1a", 0, 0, 0], ["Ni", "1b", 0, 0, 0.5], ["Se", "2i", 0.3811, 0.374, 0.3052], ["O", "2i", 0.237, 0.7842, 0.6878], ["O", "2i", 0.2328, 0.2386, 0.4754], ["O", "2i", 0.2855, 0.7269, 0.3225], ["O", "2i", 0.3014, 0.3227, 0.1198]], "relaxed_in": "r²SCAN+U (U = 2.4 eV on Ni)", "starting_structure": "a calculated one from the Open Quantum Materials Database"}, "ground_state": {"method": "r²SCAN+U", "program": "dft", "energy_above_hull_meV_per_atom": 62, "magnetic_order": "antiferromagnetic"}, "notes_on_the_results": {"notes": ["Electrons: 14.0 mₑ at 7° from the normal to the bc plane, 35.0 at 8° from b and 90 at 7° from c, with a harmonic mean of 27.0. Their density-of-states mass, with all bands and valleys, is 17.0 mₑ. At the edge's own wavevector, the next band of its spin lies 1.95 eV higher. Among the states within 0.1 eV of the edge, that vertical distance falls to about 1.83 eV.", "Holes: 1.65 mₑ at 8° from the normal to the ac plane, 3.31 at 6° from a and 660 normal to the ab plane, with a harmonic mean of 3.30. Their density-of-states mass, with all bands and valleys, is 4.97 mₑ. At the edge's own wavevector, the next band of its spin lies 0.15 eV lower. Among the states within 0.1 eV of the edge, that vertical distance falls to about 0.10 eV.", "The gap of these bands, 0.78 eV, is well under HSE06's, 2.26, but HSE06 can overstate the gaps of such compounds, so either may be the nearer.", "The magnetic cell is twice as large as the crystal's primitive cell. That folds the bands, so the next band can be the same one, brought from another wavevector."], "on_the_method": {"known_error": "We have no test on magnets or on bands as narrow as its electrons' and holes', whose masses depend strongly on the functional and the U, and whose real carriers often hop as small polarons."}}, "run_times": {"this_property": ["r²SCAN+U single point with band energies, 5 runs (24 atoms, 112 k-points, spin-polarised): from 26 s (bands at 82 k-points) to 86 s (bands at 299 k-points) on 16 vCPUs, summing to 5.0 min.", "BoltzTraP2, band interpolation and Boltzmann transport (24 atoms, 14 bands, 341 irreducible k-points): 5 s on 4 vCPUs (Intel Xeon).", "Together these used 80 vCPU-minutes."]}}